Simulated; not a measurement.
{"step": "Mo(NH)(CO)2* → MoN(CO)2* + H*", "face": "β-Mo₂N(001)", "about": "Part of a network of reactions for the thermal atomic layer deposition of Mo2N on itself. The slab was cut from the crystal at rev-vdW-DF2's lattice (a = 4.244, c = 7.987 Å), and is 10.3 Å thick, with its lowest 67% of atoms held and Mo and N outermost. In rev-vdW-DF2 it had the lowest surface energy of 12 endings with the film's own formula, of 8 low-index faces that aren't polar, each in its smallest cell. In rev-vdW-DF2's tests of this slab with Cl, CO and an adatom, a finer k-mesh than the energies' moved an energy of adsorption by up to 0.03 eV (1.3%), a wider cell (where the site was the same) by 0.01 eV (0.4%), and more held layers by 0.01 eV (0.6%), where the percentages are of those energies' mean size. In rev-vdW-DF2 3.5% of the bulk crystal's phonon modes are imaginary, down to 125i cm⁻¹, so it may distort, though this slab didn't. By that functional's static energies this ending would take up more N wherever the film is stable, so a lone fragment here binds to a face that would probably be partly covered. Vibrations are taken on a rigid slab, so by the reduced mass the stretch of a bond to one of its N, other than H's, can be a quarter or more too low. The film is taken to be this form of the crystal, though it may grow in another, or be amorphous.", "method": "Plane-wave PAW DFT in our DFT code. rev-vdW-DF2 made the structures and vibrations, from starts that learned potentials proposed, and r²SCAN+rVV10, optB88-vdW and RPBE are single points on those structures. optB88-vdW is close kin to rev-vdW-DF2, so their agreement shows little, and RPBE has no dispersion, so it binds large fragments too weakly. A star marks what is adsorbed. Each fragment is alone in its cell on a clean face, where a film that grows is crowded and rough. Energies are electronic, with no zero-point energy unless they say so. The slab is Mo72N36, with its lowest 72 atoms held, in a cell of 1.08 nm² by 27.5 Å, with a dipole correction. Its k-mesh is 2×2 shifted for structures and 3×3 shifted for energies, which are extrapolated from a Gaussian smearing of 0.2 eV. Each energy had a search for lower electronic states. rev-vdW-DF2's also tested for a magnet, and the other methods have spin only where it found one. Wavenumbers are with the slab held still, so by the reduced mass the stretch of a bond to one of its atoms is too low, by up to about half where that atom is much the lighter. Reactants and products are each at their lowest found, and apart, from runs that aren't among those timed here. Atoms count as bonded within 1.22 times the sum of their covalent radii plus 0.1 Å, and hollows of different stacking aren't told apart.", "search": "The learned potential PET-MAD began 18 scans and 40 guesses with the bonds half made, and refined the lowest, which it also tried at 24 other places. Another learned potential climbed from 32 copies of the lowest tops. DFT tried 2 of the lowest paths, and a lower one may exist. Moves between sites and conformers are taken to be faster than the step. One calculator jumped between all these structures, which is the likely cause of any warning on its trajectory's energy.", "known_errors": ["Against 15 barriers of small molecules on Ru, Rh, Ir and NiAl, derived from measurements (three are those of functionals that match molecular beams, one of them RPBE), the mean absolute error was 0.41 eV (46% of the mean size) in rev-vdW-DF2, 0.50 (55%) in r²SCAN+rVV10, 0.35 (39%) in optB88-vdW and 0.16 (18%) in RPBE. On average rev-vdW-DF2 put the 7 from the gas 0.56 eV (77%) too low, the 5 splittings on the surface 0.29 eV (31%) too low and the 3 recombinations 0.28 eV (22%) too high. In rev-vdW-DF2, 29 differences between them of over 0.2 eV (0.87 on average) were 58% off, and 86% had the right sign. So rev-vdW-DF2 missed our pass mark (0.2 eV and 25%, with differences under 50% off and 85% right in sign). RPBE met it. Trends between faces are barely tested. No measured case had a halogen, a precursor or a large ligand, or was on Mo or a silicide.", "In all 26 whole reactions that were checked against tabulated enthalpies (of metal halides, carbonyls and RuO₄), all four methods put the way from the gaseous precursor to the film too far uphill, by a mean 1.6 to 1.9 eV a molecule (47% to 57% of the mean size). Their spread doesn't show this error, and how it's shared among the steps is unknown.", "A random 162 steps were searched again on PET-MAD alone, about three times as hard and from another seed. In rev-vdW-DF2 its top was over 0.1 eV lower (about 14% of a typical barrier) in 24, and that much higher in 11. Only 10 of the lower ones were converged saddles that lead to the products, and those were at most 0.5 eV lower.", "As a test of the program alone, VASP made r²SCAN+rVV10 single points on the same structures for 1099 steps of smaller fragments without spin. Its barriers differed from our DFT code's by a mean 0.004 eV (0.6% of their mean size), and by at most 0.03."], "outcome": "The top is a saddle that was converged on DFT's forces, with a negative curvature along its mode. DFT relaxations from its two sides gave the structures before and after it. Those could stop at 0.05 eV/Å, so either may be a shelf and no true minimum.", "top_above_the_reactants_eV": {"rev-vdW-DF2": 0.94, "r²SCAN+rVV10": 1.0, "optB88-vdW": 1.01, "RPBE": 1.01, "range": "0.07 eV, 7% of their mean size (0.07 eV without RPBE)"}, "reaction_energy_eV": {"rev-vdW-DF2": 0.01, "r²SCAN+rVV10": 0.03, "optB88-vdW": 0.07, "RPBE": 0.09, "range": "0.08 eV, of values near zero (0.06 eV without RPBE)", "signs": "too near zero to tell"}, "rates": {"about": "By transition-state theory, at kT/h over the highest in free energy of the top and the two sides, with no tunnelling, diffusion or count of equivalent paths. Where two fragments meet, a constant is per site, and is to be multiplied by both coverages. The adsorbate's atoms vibrate harmonically on a rigid slab, with imaginary modes and those under 50 cm⁻¹ raised to that, which understates the entropy of what is loosely bound.", "°C": [200, 300, 400], "forward": {"rev-vdW-DF2_zero_point_change_to_the_top_eV": -0.19, "rev-vdW-DF2_prefactor_over_the_top_at_300_°C_per_s": "6.8e+12", "log10_rate_constant_per_s": {"rev-vdW-DF2": [4.8, 6.3, 7.3], "r²SCAN+rVV10": [4.1, 5.7, 6.8], "optB88-vdW": [4.1, 5.7, 6.8], "RPBE": [4.1, 5.7, 6.8], "range": [0.7, 0.6, 0.5], "range_without_RPBE": [0.7, 0.6, 0.5]}}, "backward": {"rev-vdW-DF2_zero_point_change_to_the_top_eV": -0.03, "rev-vdW-DF2_prefactor_over_the_top_at_300_°C_per_s": "8.8e+12", "log10_rate_constant_per_s": {"rev-vdW-DF2": [3.3, 5.0, 6.2], "r²SCAN+rVV10": [2.9, 4.7, 5.9], "optB88-vdW": [3.2, 4.9, 6.2], "RPBE": [3.4, 5.1, 6.3], "range": [0.5, 0.4, 0.4], "range_without_RPBE": [0.4, 0.3, 0.3]}}}, "in_rev-vdW-DF2": {"apart": {"Mo(NH)(CO)2*": "Mo to 4 Mo and 1 N; C to 1 Mo (×2); O to 1 Mo; N to 2 Mo", "MoN(CO)2*": "Mo to 4 Mo and 1 N; C to 1 Mo (×2); O to 1 Mo; N to 2 Mo", "H*": "H to 4 Mo"}, "along_the_path": {"before": {"eV_against_the_top_on_the_structures_mesh": -0.94, "parting_N6–H7_Å": 1.03, "bonded": "Mo to 4 Mo and 1 N; C to 1 Mo (×2); O to 1 Mo; N to 2 Mo"}, "top": {"eV_against_the_top_on_the_structures_mesh": 0.0, "parting_N6–H7_Å": 1.39, "bonded": "Mo to 4 Mo and 1 N; C to 1 Mo (×2); O to 1 Mo; N to 2 Mo; H to 2 Mo"}, "after": {"eV_against_the_top_on_the_structures_mesh": -0.37, "parting_N6–H7_Å": 2.04, "bonded": "Mo to 4 Mo and 1 N; C to 1 Mo (×2); O to 1 Mo; N to 2 Mo; H to 2 Mo"}}, "at_the_top": {"bonds_to_the_slab_Å": {"Mo1–N(s)": [2.03], "Mo1–Mo(s)": [2.67, 2.75, 2.9, 3.11], "C2–Mo(s)": [2.16], "O3–Mo(s)": [2.19], "C4–Mo(s)": [1.96], "N6–Mo(s)": [2.04, 2.21], "H7–Mo(s)": [2.02, 2.15]}, "own_bonds_Å": {"Mo1–C2": 2.01, "C2–O3": 1.26, "Mo1–C4": 2.21, "Mo1–O5": 2.28, "C4–O5": 1.23, "Mo1–N6": 1.96}, "bader_charge_e": -1.54, "bader_charges_e": {"Mo1": 1.4, "C2": 0.19, "O3": -1.15, "C4": 0.3, "O5": -1.12, "N6": -1.16, "H7": 0.01}, "work_function_eV": {"clean": 4.15, "with_it": 4.64}, "d_band_centre_of_the_bonded_atoms_when_clean_eV": -0.32, "largest_move_of_a_slab_atom_Å": 0.39, "wavenumbers_cm-1": "1238i 73 130 141 170 222 245 289 322 364 411 417 430 438 467 548 571 647 919 1351 1563", "structure_Å": "Mo1 0.00 0.00 1.58; C2 -1.89 0.69 1.50; O3 -3.13 0.76 1.73; C4 1.70 1.39 1.91; O5 1.28 1.20 3.05; N6 0.25 -1.92 1.29; H7 0.95 -3.08 0.95; Mo(s) 1.80 -1.73 -0.27; Mo(s) -1.12 1.40 -0.39; N(s) 0.46 -0.07 -0.39; Mo(s) -1.14 -1.77 -0.20; Mo(s) 1.94 1.43 -0.04; Mo(s) -4.00 1.28 -0.21; Mo(s) 1.89 -4.56 -0.27"}}, "run_times": ["a search for a fragment's poses with the learned potential PET-MAD (115 atoms): 1,325 s on 16 vCPUs (Intel Xeon).", "a search for a step's saddles with the learned potential PET-MAD (115 atoms): 1,648 s on 16 vCPUs (Intel Xeon).", "rev-vdW-DF2 search for a saddle and its ends in our DFT code, with the learned potential PET-MAD choosing the steps (115 atoms): 928 s on 16 vCPUs (AMD EPYC).", "rev-vdW-DF2 relaxation of a slab in our DFT code (108 atoms): 56 s on 16 vCPUs (AMD EPYC).", "rev-vdW-DF2 single point on a slab in our DFT code, with a search for lower electronic states, 3 runs (108 to 115 atoms): 31 to 1,487 s each on 16 vCPUs (AMD EPYC, Intel Xeon).", "r²SCAN+rVV10 single point on a slab in our DFT code, with a search for lower electronic states, 2 runs (108 to 115 atoms): 227 to 599 s each on 16 vCPUs (AMD EPYC, Intel Xeon).", "optB88-vdW single point on a slab in our DFT code, with a search for lower electronic states, 2 runs (108 to 115 atoms): 95 to 168 s each on 16 vCPUs (Intel Xeon).", "RPBE single point on a slab in our DFT code, with a search for lower electronic states, 2 runs (108 to 115 atoms): 76 to 122 s each on 16 vCPUs (AMD EPYC, Intel Xeon).", "searches for saddles and their ends with a learned potential, and not DFT (115 atoms): 29 s on one shared H100.", "rev-vdW-DF2 force constants of an adsorbate by finite differences in our DFT code, 2 runs (115 atoms): 504 to 693 s each on 16 vCPUs (AMD EPYC)."]}